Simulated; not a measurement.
{"formula": "Ac3ScP2N6", "space_group": "P-3m1", "property": "band gap under pressure", "method": {"name": "r²SCAN, from cells of slightly less and more volume with the shape and atoms relaxed, at 0 K", "program": "dft", "known_error": "In our tests of r²SCAN on nine mostly stiff crystals without moments, the gap's dE/d ln V was on average 1.0 eV from the measured one and its dE/dP 7 meV per GPa, though a soft crystal's error per GPa can be many times that."}, "notes": ["The slopes leave out spin–orbit coupling, which can change them.", "The remaining notes are on the crystal's structure and ground state.", "The gap in r²SCAN is typically 20 to 30% too narrow, by our tests."], "caution": "Some of these results are doubtful; see the notes after them.", "structure": {"cell": {"a": 5.697, "c": 6.718}, "sites": [["Sc", "1a", 0, 0, 0], ["Ac", "1b", 0, 0, 0.5], ["Ac", "2d", "1/3", "2/3", 0.1568], ["P", "2d", "1/3", "2/3", 0.699], ["N", "6i", 0.1776, 0.8224, 0.8015]], "relaxed_in": "r²SCAN", "starting_structure": "a calculated one from the Alexandria database"}, "values": {"gap_slope_with_pressure_meV_per_GPa": -2.5, "gap_slope_with_log_volume_eV": 0.32, "least_direct_gap_slope_with_log_volume_eV": 0.72, "hydrostatic_bulk_modulus_GPa": 130}, "ground_state": {"method": "r²SCAN", "program": "dft", "energy_above_hull_meV_per_atom": 0, "band_gap_eV": 1.36, "band_gap_with_spin_orbit_eV": 1.36, "magnetic_order": "none"}, "notes_on_the_results": {"notes": ["With 2% less and more volume (steps of 0.02 in ln V), and the shape and atoms relaxed, the pressure changes by +2.73 and −2.48 GPa, which is a bulk modulus of 130 GPa. Each 1% of volume changes a by 0.29% and c by 0.43%.", "The r²SCAN gap changes by −9 meV when squeezed and by +4 meV when stretched, so dE/d ln V is 0.32 eV and dE/dP is −2.5 meV per GPa. The two sides differ, so that slope is rough.", "The least direct gap changes by −16 meV when squeezed and by +12 meV when stretched, so its dE/d ln V is 0.72 eV and its dE/dP is −5.5 meV per GPa.", "A slope of under 1 eV in the volume is within the method's error, so even its sign is unsure."]}, "run_times": {"this_property": ["r²SCAN relaxation in a fixed cell, 5 runs (12 atoms, 288 k-points): from 20 s to 60 s (both of those: 3 steps) on 16 vCPUs (Intel Xeon), summing to 2.9 min.", "r²SCAN single point with band energies, 3 runs (12 atoms, 4×4×4 k-mesh, bands at 53 k-points): 12 to 21 s each on 4 vCPUs (Intel Xeon), summing to 53 s.", "Together these used 50 vCPU-minutes."]}}